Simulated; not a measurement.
{"formula": "CuF3", "space_group": "R-3c", "property": "magnetic ordering temperature, exchange couplings and magnons", "method": {"name": "r²SCAN fit to collinear orders' energies, with a classical Monte Carlo", "program": "The DFT code and UppASD 6.0.2", "known_error": "Our tests had too few crystals with such spins to give its error."}, "notes": ["The couplings are from the energies of collinear orders, with the relaxed crystal held. 15 runs were made, in cells of up to 32 atoms. The k-meshes have 32 to 100 points.", "The Curie–Weiss temperature is much rougher than an ordering temperature, and can have the wrong sign where couplings compete.", "With the same couplings, quantum spins S would have mean-field and Curie–Weiss temperatures (S + 1)/S times as large as these classical ones.", "The remaining notes are on the crystal's structure and ground state.", "r²SCAN can choose the wrong magnetic order, or give one to a crystal that really has none."], "caution": "Some of these results are doubtful; see the notes after them.", "values": {"neel_temperature_K": null}, "structure": {"cell": {"a": 4.855, "c": 13.008}, "sites": [["Cu", "6b", 0, 0, 0], ["F", "18e", 0.3713, 0, 0.25]], "relaxed_in": "r²SCAN", "starting_structure": "a calculated one, made by putting other elements into a structure from the Materials Project or the Crystallography Open Database and relaxing it with the learned potential PET-OMat"}, "ground_state": {"method": "r²SCAN", "program": "dft", "energy_above_hull_meV_per_atom": 0, "magnetic_order": "antiferromagnetic"}, "notes_on_the_results": {"notes": ["This fit gave KCuF₃ five times its measured temperature, so with spins on Cu none of the figures below is given as a value.", "They are fitted to E = −Σ J e·e over pairs of unit vectors, so a positive J favours parallel spins. There are 6 couplings, out to 7.1 Å, which take in those of longer bonds. Of the couplings, 3 are too small to tell from none, and taken as none. The fit misses the energies by 0.23 meV per spin, where those energies span 200 meV per spin. The spins are Cu 2.0 μB, by the orders' net moments.", "The chief couplings in meV, each with the first atom's number of such neighbours and how their spins lie: Cu–Cu −32.7 (6 at 3.54 Å, opposed), +0.18 (6 at 4.85 Å, parallel), −0.5 (6 at 7.09 Å, parallel).", "All of one atom's couplings add up to: Cu +194 meV. In such a sum each counts as positive where it favours this order. In the model, parallel spins lie 196 meV per spin above this order, with the structure held.", "In the model this order is stable against every small turn, so no spiral, canting or other order lies lower.", "In a classical Monte Carlo (UppASD) it orders at 536 K, against 750 K in mean field. The Curie–Weiss temperature is −766 K.", "Magnons, by UppASD's linear spin-wave theory without anisotropy: their band is 195 meV wide, and long waves travel at 62 km/s.", "The remaining notes are on the crystal's structure and ground state.", "Without a U, the gap in r²SCAN of a compound with moments on an open d shell can be several times too narrow."]}, "run_times": {"this_property": ["r²SCAN single point, 9 runs (spin-polarised): from 7 s (8 atoms, 100 k-points) to 17 s (16 atoms, 64 k-points) on 4 vCPUs (AMD EPYC), summing to 1.8 min.", "r²SCAN single point, 6 runs (32 atoms, spin-polarised): from 8 s (32 k-points) to 12 s (36 k-points) on 16 vCPUs (AMD EPYC), summing to 62 s.", "UppASD, classical Heisenberg Monte Carlo temperature scan with the model's ground state and spin waves (2 spins and 18 couplings per cell, supercells of some thousands of spins): 18 s on 16 vCPUs (AMD EPYC).", "Together these used 29 vCPU-minutes."]}}